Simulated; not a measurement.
{"formula": "Be4B", "space_group": "P4/nmm", "property": "the elastic constants, and the bulk, shear and Young's moduli", "method": {"name": "small strains, starting from the crystal as relaxed in r²SCAN+rVV10", "program": "our DFT code", "run_in": "r²SCAN+rVV10", "as_run": ["Our DFT code strained the relaxed crystal, in r²SCAN+rVV10."], "in_general": "The cell is strained slightly along each independent direction, its atoms are relaxed, and the elastic constants are read from the stresses, in the ground state's own method and magnetic order. The moduli are Hill's means for a dense polycrystal at 0 K. They say how a perfect crystal gives at first, and nothing of when it yields or breaks. Our DFT code, VASP or ABINIT gives the forces and stresses, and our own scripts fit the constants to them. Outside our DFT code they also relax the atoms, and they correct VASP's stress for its cutoff."}, "notes": ["Our DFT code strained the relaxed crystal, in r²SCAN+rVV10."], "values": {"bulk_modulus_in_GPa": 141, "shear_modulus_in_GPa": 161, "Young's_modulus_in_GPa": 349}, "structure": {"origin_choice": 2, "cell": {"a": 3.347, "c": 6.997}, "sites": [["Be", "2a", 0.75, 0.25, 0], ["Be", "2c", 0.25, 0.25, 0.481], ["Be", "4f", 0.75, 0.25, 0.3051], ["B", "2c", 0.25, 0.25, 0.1692]], "relaxed_in": "r²SCAN+rVV10", "starting_structure": "a measured one from the Crystallography Open Database"}, "notes_on_the_results": {"notes": ["Elastic constants in GPa (atoms relaxed under strains of about 2%, x along a and y in the plane of a and b): C₁₁ = 386, C₁₂ = −16.8, C₁₃ = 50.6, C₃₃ = 326, C₄₄ = 183, C₆₆ = 117.", "A polycrystal, by Hill's mean: bulk modulus 141 GPa, shear modulus 161 GPa, Young's modulus 349 GPa, Poisson's ratio 0.09."]}, "run_times": {"this_calculation": ["Our DFT code, r²SCAN+rVV10 relaxation in a fixed cell for the elastic constants, 4 runs (10 atoms, 4,000 k-points): from 19 s to 58 s (both of those: 4 steps) on 16 vCPUs, summing to 2.4 min."]}}